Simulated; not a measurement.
{"formula": "Ni2CuZn8", "space_group": "C2/m", "property": "Bader charges", "method": {"name": "r²SCAN, with Bader's analysis of the density", "program": "our DFT code", "known_error": "In our tests on over 100 crystals, our DFT code's and VASP's mean charges of an element differed by 0.01 e in the median, and by about 0.3 e at most, in perchlorates, where our DFT code's match a calculation with all the electrons."}, "notes": ["Sites are numbered by element in the order of the structure's list, and are given only where an element's atoms differ by 0.05 e or more.", "A Bader charge is not an oxidation state: in a salt it's usually smaller, and in an alloy it also counts how the atoms share the space.", "Our own script averages the atoms' charges, and gives any maximum of the density on a bond between two like atoms of a non-metal or metalloid to those atoms.", "Electrons between the atoms, as in an electride, count as an atom's unless the density has a maximum there."], "values": {"mean_charges_e": {"Ni": -0.31, "Cu": -0.22, "Zn": 0.11}, "charges_of_unlike_sites_e": {"Zn1": 0.12, "Zn2": 0.1, "Zn3": 0.16, "Zn4": 0.04}, "mean_basin_volumes_Å3": {"Ni": 12.7, "Cu": 13.4, "Zn": 12.7}}, "structure": {"cell": {"a": 13.033, "b": 3.8, "c": 6.038, "beta": 110.06}, "sites": [["Ni", "4i", 0.2764, 0, 0.3546], ["Cu", "2a", 0, 0, 0], ["Zn", "4i", 0.1032, 0, 0.4565], ["Zn", "4i", 0.1805, 0, 0.9111], ["Zn", "4i", 0.3553, 0, 0.7996], ["Zn", "4i", 0.4561, 0, 0.2707]], "relaxed_in": "r²SCAN", "starting_structure": "a calculated one from the Alexandria database"}, "ground_state": {"method": "r²SCAN", "program": "our DFT code", "energy_above_hull_meV_per_atom": 57, "magnetic_order": "none"}, "run_times": {"this_property": ["Our DFT code, r²SCAN single point with Bader charges (11 atoms, 648 k-points): 24 s on 16 vCPUs (AMD EPYC)."]}}